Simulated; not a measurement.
{"material": "amorphous Ge₂₆Se₇₄", "family": "infrared chalcogenide glasses", "design": {"base": "Se", "second": "Ge", "second_percent": 26, "third": null, "third_percent": 0, "fourth": null, "fourth_percent": 0}, "nominal_atomic_percent": {"Ge": 26.0, "Se": 74.0}, "method": "One cell of this glass, which learned potentials quenched from the melt and DFT then relaxed. One cell's values scatter about the glass's. The melts were cooled under a load, which was chosen to bring six trial glasses near their measured densities. So fast a quench leaves more disorder than a real glass has, and the composition may really crystallise or unmix. VASP then calculated the cells in r²SCAN+rVV10 at one k-point, without spin. A cell counts as relaxed if no force is over 0.15 eV/Å. A learned potential proposes how the ions follow a strain or a field, and directions in which it slides are pinned. That can leave one cell's modulus a fifth too high. The moduli are Voigt's averages, an upper bound. Neighbours are counted within 0.4 Å of the sum of their covalent radii but not across four-membered rings, and their means are over the atoms. The mean bond length averages each kind of bond's median. The formation energy is from the elements' crystals and molecules, whose runs had their own cutoff and k-meshes, with no correction. The electrons' responses are plain r²SCAN's. The spectrum is of independent electrons on a finer mesh, with the empty bands raised by HSE06's shift. Tauc's line is fitted where α is 100,000 to 400,000 per cm. The index is at 1550 nm, from that spectrum alone. The index leaves out the defects' absorption, below the Tauc gap or under 0.25 eV in r²SCAN. A nearly gapless cell's index can be a fifth from the others'.", "check_against_measurements": {"summary": "Against measurements on chalcogenide films and glasses, this method's mean error, and its root-mean-square error in a change, were: density 3% low and 4% (32 cases, and 1 with no value); Young's modulus 14% low and 20% (32 cases); index 7% high and 11% (18 cases); dielectric constant κ 4% high and 24% (8 cases, and 2 with no value); Tauc gap 22% low and 29% (27 cases). Over amorphous materials of all sorts, they were 1% high and 2% for 50 bond lengths, and 1% high and 13% for 53 coordination numbers. Between like materials the Tauc gap did no better than predicting no change. There were too few cases to judge dielectric constant κ. No formation energy or thermal conductivity was compared.", "properties": {"density": {"bar": "met", "least_change_taken_as_resolved": "10%"}, "Young's modulus": {"bar": "missed, with an error in a change of 20%, against a bar of 13% and 44% for predicting no change", "least_change_taken_as_resolved": "22%"}, "refractive index": {"bar": "missed, with an error in a change of 11%, against a bar of 3.5% and 22% for predicting no change", "least_change_taken_as_resolved": "13%"}, "mean bond length": {"bar": "missed, with an error in a change of 2.7% among films, against a bar of 2% and 22% for predicting no change", "least_change_taken_as_resolved": "4%"}, "mean coordination number": {"bar": "missed, with an error in a change of 13% (15% among films), against a bar of 10% and 69% for predicting no change", "least_change_taken_as_resolved": "17%"}}, "failed": {"Tauc gap, between like materials": "an error in a change of 29%, against a bar of 9% and 24% for predicting no change"}}, "atoms_in_the_cell": {"Ge": 26, "Se": 74}, "density_g_per_cm3": 4.149, "youngs_modulus_gpa": 12.362, "mean_coordination": 2.52, "mean_bond_length_angstrom": 2.373, "formation_energy_ev_per_atom": -0.152, "static_dielectric_constant": 7.746, "refractive_index": 2.449, "tauc_gap_ev": 1.646, "bulk_modulus_gpa": 10.811, "shear_modulus_gpa": 4.72, "electronic_dielectric_constant": 5.939, "hse06_gap_between_levels_at_gamma_ev": 1.83, "failures": [], "structure_from_the_learned_potential": {"cubic_cell_side_angstrom": 14.533, "positions_angstrom": {"Ge": [[14.095, 4.605, 2.549], [1.34, 1.619, 3.824], [12.49, 1.562, 10.566], [7.359, 6.382, 13.837], [7.719, 13.457, 5.692], [0.792, 7.025, 0.163], [1.13, 12.555, 4.21], [1.293, 13.968, 0.988], [7.266, 12.826, 14.479], [10.318, 8.461, 8.849], [1.397, 9.295, 5.89], [7.616, 2.605, 4.793], [7.712, 7.435, 6.851], [1.465, 3.381, 9.859], [6.831, 3.979, 1.795], [1.317, 8.3, 11.945], [4.307, 13.179, 13.856], [5.056, 2.814, 10.291], [10.452, 14.489, 7.91], [12.641, 0.236, 14.009], [6.635, 4.057, 7.957], [10.289, 13.202, 0.194], [11.976, 7.37, 1.781], [13.24, 9.293, 8.484], [4.248, 11.624, 5.791], [1.127, 3.214, 6.878]], "Se": [[14.446, 11.121, 5.638], [3.49, 9.674, 6.972], [4.804, 2.552, 7.936], [11.05, 0.286, 5.62], [5.896, 11.727, 12.88], [7.724, 7.312, 4.475], [3.308, 11.864, 3.636], [8.578, 3.327, 6.812], [11.279, 10.036, 7.335], [5.979, 4.123, 3.997], [5.596, 13.974, 1.161], [8.881, 6.555, 11.994], [9.834, 13.053, 4.645], [9.321, 8.933, 3.901], [8.313, 9.211, 9.868], [1.554, 5.111, 1.348], [10.897, 6.588, 13.142], [10.697, 2.035, 9.055], [8.701, 14.279, 13.316], [10.472, 8.321, 0.178], [13.784, 2.286, 2.905], [7.496, 9.679, 7.713], [3.505, 11.605, 10.532], [14.089, 5.83, 4.614], [8.873, 11.612, 1.231], [2.622, 8.32, 13.934], [4.669, 7.227, 2.065], [8.206, 13.681, 8.019], [9.983, 12.946, 10.833], [12.157, 5.049, 1.26], [12.207, 8.013, 10.199], [6.343, 0.612, 4.758], [11.414, 7.899, 4.062], [1.652, 1.473, 8.462], [13.353, 2.754, 6.651], [3.845, 13.444, 7.255], [2.816, 0.889, 2.129], [4.862, 4.014, 0.515], [5.989, 4.593, 13.074], [9.701, 6.473, 7.725], [13.58, 14.105, 9.977], [8.284, 5.836, 1.384], [2.638, 7.922, 10.005], [4.128, 7.603, 4.243], [14.027, 8.534, 1.443], [3.204, 3.852, 11.402], [5.047, 12.643, 9.093], [7.15, 3.951, 10.275], [12.227, 12.468, 13.576], [5.684, 0.963, 11.629], [6.317, 8.553, 13.819], [11.384, 1.722, 12.671], [11.372, 0.333, 1.506], [0.982, 14.52, 5.505], [5.757, 6.179, 7.37], [14.384, 6.516, 12.566], [2.502, 3.337, 4.94], [14.252, 12.827, 2.339], [0.271, 10.874, 9.387], [1.576, 5.087, 8.21], [2.367, 12.073, 0.057], [4.287, 9.38, 10.766], [13.97, 3.378, 11.107], [6.084, 9.117, 1.505], [0.19, 10.423, 11.675], [11.627, 12.789, 9.304], [8.174, 2.048, 1.49], [9.47, 2.726, 3.324], [6.563, 11.405, 5.124], [3.523, 0.284, 12.336], [12.364, 4.723, 5.719], [0.021, 7.827, 7.142], [1.828, 8.19, 3.835], [0.353, 0.889, 13.897]]}}, "structure_relaxed_by_dft": {"cubic_cell_side_angstrom": 14.572, "positions_angstrom": {"Ge": [[14.125, 4.607, 2.563], [1.287, 1.614, 3.837], [12.479, 1.646, 10.671], [7.401, 6.418, 13.894], [7.693, 13.543, 5.872], [0.828, 7.012, 0.223], [1.172, 12.582, 4.209], [1.369, 14.024, 0.989], [7.328, 13.009, 14.282], [10.401, 8.373, 8.858], [1.5, 9.327, 5.897], [7.633, 2.583, 4.801], [7.75, 7.519, 6.84], [1.416, 3.391, 9.925], [6.919, 3.919, 1.744], [1.301, 8.276, 12.022], [4.321, 13.308, 13.74], [5.001, 2.937, 10.275], [10.292, 0.066, 8.201], [12.752, 0.296, 14.034], [6.589, 4.184, 7.923], [10.346, 13.296, 14.569], [12.018, 7.349, 1.798], [13.312, 9.259, 8.495], [4.274, 11.686, 5.844], [1.116, 3.18, 6.936]], "Se": [[14.54, 11.11, 5.612], [3.569, 9.726, 7.017], [4.746, 2.687, 7.913], [11.004, 0.308, 5.927], [5.929, 11.879, 12.732], [7.778, 7.49, 4.461], [3.368, 11.897, 3.665], [8.534, 3.387, 6.829], [11.341, 9.891, 7.287], [5.991, 4.046, 3.929], [5.663, 14.177, 0.927], [8.941, 6.544, 12.049], [9.852, 13.068, 4.981], [9.442, 9.051, 3.912], [8.372, 9.097, 9.924], [1.595, 5.102, 1.413], [10.963, 6.651, 13.186], [10.616, 2.174, 9.258], [8.809, 14.46, 13.173], [10.544, 8.368, 0.209], [13.78, 2.286, 2.909], [7.596, 9.74, 7.779], [3.38, 11.68, 10.577], [14.135, 5.797, 4.648], [8.884, 11.725, 0.996], [2.631, 8.349, 14.004], [4.753, 7.236, 2.014], [7.965, 14.081, 8.188], [10.068, 11.721, 10.597], [12.209, 5.037, 1.224], [12.328, 7.88, 10.158], [6.372, 0.577, 4.747], [11.482, 7.916, 4.082], [1.656, 1.461, 8.552], [13.394, 2.683, 6.659], [3.82, 13.512, 7.288], [2.857, 0.861, 2.228], [4.914, 3.968, 0.504], [5.929, 4.71, 13.098], [9.676, 6.425, 7.706], [13.504, 14.219, 10.091], [8.331, 5.822, 1.382], [2.653, 7.902, 10.099], [4.075, 7.301, 4.19], [14.085, 8.504, 1.519], [3.154, 3.907, 11.45], [4.964, 12.688, 9.166], [7.068, 4.134, 10.251], [12.27, 12.641, 13.331], [5.624, 0.996, 11.482], [6.405, 8.613, 13.903], [11.464, 1.875, 12.83], [11.463, 0.226, 1.479], [0.873, 14.538, 5.499], [5.742, 6.298, 7.266], [14.429, 6.479, 12.692], [2.468, 3.313, 4.984], [14.367, 12.826, 2.299], [0.228, 10.864, 9.485], [1.51, 5.081, 8.244], [2.444, 12.158, 0.004], [4.174, 9.48, 10.931], [13.983, 3.437, 11.193], [6.258, 9.115, 1.574], [0.063, 10.344, 11.742], [11.543, 12.751, 9.29], [8.353, 2.027, 1.478], [9.534, 2.723, 3.384], [6.609, 11.46, 5.296], [3.466, 0.373, 12.245], [12.422, 4.69, 5.785], [0.14, 7.866, 7.17], [1.86, 8.139, 3.865], [0.434, 0.953, 13.974]]}}, "run_times": ["melt and quench on a learned NEP in LAMMPS, and an anneal on PET-MAD-S 1.6, 6 runs (100 atoms): 993 to 1,116 s each on 4 vCPUs (AMD EPYC).", "r²SCAN+rVV10 relaxation in VASP, 6 runs (100 atoms): 371 to 2,393 s each on 16 vCPUs (AMD EPYC, Intel Xeon).", "r²SCAN response to a field in VASP, 4 runs (100 atoms): 1,391 to 3,781 s each on 16 vCPUs (AMD EPYC, Intel Xeon).", "r²SCAN+rVV10 force constants in VASP, 4 runs (100 atoms): 448 to 1,057 s each on 16 vCPUs (AMD EPYC, Intel Xeon).", "r²SCAN+rVV10 elastic constants in VASP, 6 runs (100 atoms): 624 to 1,967 s each on 16 vCPUs (AMD EPYC, Intel Xeon).", "HSE06 levels in VASP, 4 runs (100 atoms): 123 to 212 s each on 16 vCPUs (AMD EPYC, Intel Xeon).", "r²SCAN optical spectrum in VASP, 4 runs (100 atoms): 357 to 948 s each on 16 vCPUs (AMD EPYC, Intel Xeon)."]}